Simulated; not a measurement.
{"formula": "Sr4Ga2Bi5", "space_group": "P2/m", "property": "electric field gradients and quadrupole couplings", "method": {"name": "r²SCAN+rVV10", "program": "dft", "known_error": "In our tests on 74 crystals, 83 quadrupole couplings of various elements lay typically 10% from the measured ones, and within 25% four times in five, though small ones can be far off."}, "notes": ["The gradients are for atoms at rest. Vzz is the tensor's principal value of largest size. A coupling is the size of eQVzz/h, for the isotope's tabulated quadrupole moment Q (Stone, IAEA, INDC(NDS)-0833, 2021, and for Bi arXiv:2503.19488). A site's number counts its element's sites in the structure's order. The gradients are calculated with harder PAW data than usual, which can change the gradients at elements other than Bi by about a tenth.", "Spin–orbit coupling is left out, which can move the gradients at and beside Bi. In our tests it moved some heavy elements' by next to nothing, and Bi's in Bi₂Se₃ by over half."], "caution": "Some of these results are doubtful; see the notes after them.", "values": {"sites": {"Sr1": {"Vzz_1e21_V_per_m2": 1.52, "asymmetry": 0.93, "isotope": "87Sr", "quadrupole_coupling_size_MHz": 11.2, "highest_NQR_line_MHz": 1.73}, "Sr2": {"Vzz_1e21_V_per_m2": 2.08, "asymmetry": 0.23, "isotope": "87Sr", "quadrupole_coupling_size_MHz": 15.3, "highest_NQR_line_MHz": 2.54}, "Ga": {"Vzz_1e21_V_per_m2": 4.7, "asymmetry": 0.96, "isotope": "69Ga", "quadrupole_coupling_size_MHz": 19.4, "highest_NQR_line_MHz": 11.1}, "Bi1": {"Vzz_1e21_V_per_m2": 107, "asymmetry": 0.75, "Vzz_axis": "at 32° to its shortest bond (to Bi)", "isotope": "209Bi", "quadrupole_coupling_size_MHz": 1093, "highest_NQR_line_MHz": 174}, "Bi2": {"Vzz_1e21_V_per_m2": -55.5, "asymmetry": 0.2, "Vzz_axis": "along b", "isotope": "209Bi", "quadrupole_coupling_size_MHz": 566, "highest_NQR_line_MHz": 94.1}, "Bi3": {"Vzz_1e21_V_per_m2": 51.2, "asymmetry": 0.88, "Vzz_axis": "towards a neighbouring Ga", "isotope": "209Bi", "quadrupole_coupling_size_MHz": 522, "highest_NQR_line_MHz": 81.3}}}, "structure": {"cell": {"a": 7.956, "b": 4.666, "c": 9.75, "beta": 92.11}, "sites": [["Sr", "2m", 0.2317, 0, 0.6032], ["Sr", "2m", 0.2893, 0, 0.1231], ["Ga", "2n", 0.4357, 0.5, 0.3855], ["Bi", "1b", 0, 0.5, 0], ["Bi", "2n", 0.0923, 0.5, 0.3366], ["Bi", "2n", 0.3707, 0.5, 0.8456]], "relaxed_in": "r²SCAN+rVV10", "starting_structure": "a calculated one from the Alexandria database"}, "ground_state": {"method": "r²SCAN+rVV10", "program": "dft", "energy_above_hull_meV_per_atom": 85, "magnetic_order": "none"}, "notes_on_the_results": {"notes": ["By Löwdin's projections, Bi1's p orbital along the axis of Vzz holds 0.80 electrons, and the two across it 1.27 each on average; Bi2's p orbital along the axis of Vzz holds 1.35 electrons, and the two across it 1.07 each on average; Bi3's p orbital along the axis of Vzz holds 0.98 electrons, and the two across it 1.26 each on average. These counts move charge from anions to cations, so they compare only between sites with like neighbours, and to about 0.03 electron. In our tests such counts followed large changes of a gradient, but not always those of about 10%.", "At Sr1, Sr2 and Ga, a coarser mesh of k-points may change the gradient by up to a quarter, or by 0.04 × 10²¹ V/m² where it is small.", "Where the asymmetry is near 1, Vzz's sign and axis say little."]}, "run_times": {"this_property": ["r²SCAN+rVV10 single point with electric field gradients, 2 runs (11 atoms, 800 eV cutoff): 46 s (240 k-points) and 2.2 min (540 k-points) on 16 vCPUs.", "r²SCAN+rVV10 single point (11 atoms, 240 k-points): 26 s on 16 vCPUs (AMD EPYC).", "Together these used 54 vCPU-minutes."]}}